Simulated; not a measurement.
{"formula": "Ca5CuO6", "space_group": "C2/m", "property": "magnetic ordering temperature, exchange couplings and magnons", "method": {"name": "r²SCAN+U (U = 3 eV on Cu) fit to collinear orders' energies, with a classical Monte Carlo", "program": "The DFT code and UppASD 6.0.2", "known_error": "Our tests had too few crystals with such spins to give its error."}, "notes": ["The couplings are from the energies of collinear orders, with the relaxed crystal held. 10 runs were made, in cells of up to 24 atoms. The k-meshes have 30 to 32 points.", "They are fitted to E = −Σ J e·e over pairs of unit vectors, so a positive J favours parallel spins. There are 5 couplings, out to 7.5 Å, which take in those of longer bonds. They have as many terms as there are energies, so nothing tests the fit.", "The magnons are from linear spin-wave theory without anisotropy.", "Without a U, this fit gave KCuF₃ five times its measured temperature, so with spins on Cu its temperatures may be far too high.", "The Curie–Weiss temperature is much rougher than an ordering temperature, and can have the wrong sign where couplings compete.", "A coupling's neighbours are the number of such pairs that an atom of its first site has, on average.", "With the same couplings, quantum spins S would have mean-field and Curie–Weiss temperatures (S + 1)/S times as large as these classical ones.", "With a U the couplings and magnons may still be too strong. Classical spins order too low, which can hide that in the temperature.", "The remaining notes are on the crystal's structure and ground state.", "In our tests on ten oxides and oxychlorides of divalent Cu, the gap in r²SCAN with a U missed measured ones by 0.4 eV on average, and was from 1.0 too narrow to 0.4 too wide.", "r²SCAN+U can choose the wrong magnetic order, or give one to a crystal that really has none."], "values": {"neel_temperature_K": 1.8, "mean_field_temperature_K": 3.3, "curie_weiss_temperature_K": -1.6, "model_keeps_the_order": true, "magnon_bandwidth_meV": 2.2, "fastest_magnon_speed_km_per_s": 1.5, "slowest_magnon_speed_km_per_s": 0.21, "mean_spins_with_what_they_induce_μB": {"Cu": 1.0}, "chief_couplings": [{"pair": "Cu–Cu", "distance_Å": 5.71, "neighbours": 4, "spins": "half opposed", "J_meV": 0.0}, {"pair": "Cu–Cu", "distance_Å": 5.8, "neighbours": 4, "spins": "opposed", "J_meV": 0.01}, {"pair": "Cu–Cu", "distance_Å": 6.73, "neighbours": 2, "spins": "opposed", "J_meV": -0.34}, {"pair": "Cu–Cu", "distance_Å": 7.5, "neighbours": 4, "spins": "parallel", "J_meV": 0.06}]}, "structure": {"cell": {"a": 5.714, "b": 10.104, "c": 5.705, "beta": 107.72}, "sites": [["Ca", "2a", 0, 0, 0], ["Ca", "4g", 0, 0.3359, 0], ["Ca", "4h", 0, 0.1696, 0.5], ["Cu", "2d", 0, 0.5, 0.5], ["O", "4i", 0.2743, 0, 0.7229], ["O", "8j", 0.2435, 0.1659, 0.2433]], "relaxed_in": "r²SCAN+U (U = 3 eV on Cu)", "starting_structure": "a calculated one from the Alexandria database"}, "ground_state": {"method": "r²SCAN+U", "program": "dft", "energy_above_hull_meV_per_atom": 79, "magnetic_order": "antiferromagnetic"}, "notes_on_the_results": {"notes": ["All of one atom's couplings add up to: Cu +0.86 meV. In such a sum each counts as positive where it favours this order. In the model, parallel spins lie 0.64 meV per spin above this order, with the structure held.", "In the model this order is stable against every small turn, so no spiral, canting or other order lies lower."]}, "run_times": {"this_property": ["r²SCAN+U single point, 6 runs (24 atoms, spin-polarised): from 26 s (30 k-points) to 42 s (32 k-points) on 4 vCPUs, summing to 3.4 min.", "r²SCAN+U single point, 4 runs (24 atoms, 32 k-points, spin-polarised): 7 to 14 s each on 16 vCPUs (AMD EPYC), summing to 46 s.", "UppASD, classical Heisenberg Monte Carlo temperature scan with the model's ground state and spin waves (2 spins and 14 couplings per cell, supercells of some thousands of spins): 15 s on 16 vCPUs (Intel Xeon).", "Together these used 30 vCPU-minutes."]}}